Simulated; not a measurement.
{"reaction": "[BCl2(NMe2)]2 → 2 BCl2(NMe2)", "what": "Splitting the dimer of dichloro(dimethylamino)borane, in the gas", "ligands": {"NMe2": "dimethylamido"}, "about": "Each species is calculated as one uncharged molecule in vacuum, in its lowest form found, whatever its form in a real solid, liquid or vapour. Molecules are chosen to fill series, and some have never been made.", "series": ["Splitting the dimer of MCl2(NMe2), in the gas", "Splitting the dimer of B(NMe2)Z2, in the gas", "Splitting the dimer of BCl2Z, in the gas"], "method": {"program": "The DFT code, in Gaussian basis sets, with all electrons and scalar relativity (X2C).", "structures": "Shapes, conformers and spins were searched with the learned potential OrbMol-v2. The lowest few of each spin were then relaxed in PBE0-D3(BJ), which also gave the harmonic vibrations. That used x2c-TZVPPall on C and H, and the energies' basis on other atoms.", "energies": "Single points on those structures, each with a search for lower electronic states, in x2c-TZVPPall (quadruple zeta from K on) with added diffuse functions, and with no counterpoise correction. Open shells are unrestricted, and so is a singlet where that lowers it. Each species has the spin that is lowest in ωB97M-V, which is the main method. ωB97M(2) is a double hybrid.", "CCSD(T)": "On restricted Hartree–Fock orbitals, in x2c-TZVPPall, plus MP2's change on going to x2c-QZVPPall with added diffuse functions. Hf to Hg instead have cc-pwCVTZ-PP and cc-pwCVQZ-PP, with core potentials. The valence is correlated, with any shells just under it, and the rest is frozen. It isn't extrapolated to a complete basis.", "thermal_terms": "An ideal gas at 1 bar, of rigid rotors with PBE0-D3(BJ)'s unscaled harmonic vibrations. The entropy of modes under about 100 cm⁻¹ is damped by Grimme's formula. Only one conformer counts, so entropies and free energies of floppy molecules are rough. All the methods share these terms, and the spin–orbit shift.", "charges_and_bond_orders": "Intrinsic charges and spin populations come from the DFT code's own form of intrinsic atomic orbitals, and bond orders are Wiberg–Mayer indices in similar orbitals.", "spin_orbit_coupling": "Only degenerate radicals' first-order lowering is counted, from their PBE0 orbitals, or for a free atom from the DFT code's built-in PBE atom."}, "check_against_measurements": "This reaction counts as unchecked, as the check had too few cases like it. On 20 measured enthalpies of splitting dimers (halides of Li, Na, K, Al, Ga, In, Sn and Fe, and Al2Me6), ωB97M-V is off by a mean of 5 kJ/mol (3.1%), and passes the marks that were set beforehand.", "check_of_the_search": "Of 139 random reactions that were searched again, with 2.5 times the effort and other random starts, 0 of 263 species and 2 of 32 saddles came out over 4 kJ/mol lower. The largest fall in a barrier was 41 kJ/mol (13%). The reaction enthalpies moved by a mean of 0.1 kJ/mol (0.04%). That leaves out 1 whose repeat hadn't ended.", "products_less_reactants": {"enthalpy_at_298_K_kJ_per_mol": {"ωB97M-V": 67.5, "PBE0-D3(BJ)": 59.4, "r²SCAN-D4": 47.6, "ωB97M(2)": 71.2, "CCSD(T)": 73.0}, "agreement": "The 5 values agree on its sign. They span 25 kJ/mol, or 38% of ωB97M-V's.", "its_parts_kJ_per_mol": {"ωB97M-V electronic energy": 75.6, "spin–orbit shift": 0.0, "PBE0-D3(BJ) zero-point energy": -13.3, "heating to 298 K": 5.1}, "PBE0-D3(BJ)_entropy_at_298_K_J_per_mol_K": 236, "ωB97M-V_Gibbs_energy_at_1_bar_kJ_per_mol": {"298 K": -3, "500 K": -50, "700 K": -96}, "D3(BJ)_dispersion's_part_of_PBE0's_value_kJ_per_mol": 40.2}, "ceilings_on_the_rate": {"method": "A rough ceiling, as no path was searched: the equilibrium constant, times the rate at which the two products would rejoin if every collision of hard spheres 5 Å across did so, and at most kT/h. A barrier to rejoining, a change of spin or the need to line up makes the real rate lower, perhaps by powers of ten. It's the forward rate alone, in the high-pressure limit, so a small molecule at a reactor's pressure can be far slower, and a surface far faster. The rates aren't checked against measurements, and an error of 10 kJ/mol changes one 8-fold at 300 °C. The methods share their entropies, whose error can be tenfold too, and isn't in the spread.", "200 °C": "In every method it's at the cap that kT/h sets, 10^13.0 per s, so the energies don't limit it.", "300 °C": "In every method it's at the cap that kT/h sets, 10^13.1 per s, so the energies don't limit it.", "400 °C": "In every method it's at the cap that kT/h sets, 10^13.1 per s, so the energies don't limit it."}, "species": [{"species": "[BCl2(NMe2)]2", "name": "dichloro(dimethylamino)borane dimer", "formula": "C4H12B2Cl4N2", "spin": "singlet", "starts_relaxed": {"by the learned potential": 64, "by DFT, until clearly higher": 3}, "in_PBE0-D3(BJ)": {"bonds_to_the_centre": [{"ligand": "Cl", "count": 4, "distances_Å": {"B–Cl": 1.819}, "bond_order": 1.01, "relaxed_force_constant_N_per_m": 253, "ligand's_intrinsic_charge_e": -0.17}, {"ligand": "NMe2", "count": 2, "binds": "bridging", "distances_Å": {"B–N": [1.61, 1.61]}, "sum_of_those_bonds'_orders": 1.47, "ligand's_intrinsic_charge_e": 0.16}], "angles_degrees": {"Cl–B–Cl": [110], "Cl–B–N": [113, 114], "N–B–N": [92]}, "distance_between_the_centres_Å": 2.21, "bond_order_between_the_centres": 0.04, "centre's_charge_e": {"intrinsic": 0.21, "Bader": 2.09}, "dipole_moment_D": 1.53, "highest_filled_level_eV": -8.16, "orbital_gap_eV": 7.84, "zero_point_energy_kJ_per_mol": 488.3, "entropy_at_298_K_J_per_mol_K": 472, "strongest_harmonic_infrared_bands_[cm⁻¹,km/mol]": [[836, 444], [878, 249], [977, 184], [1205, 107], [1508, 87]], "atoms_Å": "B 0.000 0.000 0.000; Cl -0.528 0.697 1.595; Cl 1.656 -0.749 0.162; C -0.551 -2.144 -1.354; N -1.109 -0.969 -0.650; C -2.170 -1.473 0.242; H -1.346 -2.622 -1.923; H 0.242 -1.856 -2.035; H -0.145 -2.834 -0.617; H -2.929 -1.972 -0.361; H -2.624 -0.658 0.791; H -1.731 -2.183 0.943; B -1.484 0.262 -1.617; Cl -1.601 -0.172 -3.385; Cl -2.991 1.133 -1.087; C -0.276 2.475 -0.855; N -0.141 1.051 -1.211; C 0.940 0.964 -2.217; H 0.672 2.828 -0.450; H -1.056 2.610 -0.117; H -0.525 3.040 -1.754; H 1.860 1.346 -1.778; H 1.104 -0.060 -2.534; H 0.659 1.558 -3.085"}}, {"species": "BCl2(NMe2)", "name": "dichloro(dimethylamino)borane", "formula": "C2H6BCl2N", "spin": "singlet", "starts_relaxed": {"by the learned potential": 24, "by DFT, until clearly higher": 1}, "in_PBE0-D3(BJ)": {"bonds_to_the_centre": [{"ligand": "Cl", "count": 2, "distances_Å": {"B–Cl": 1.769}, "bond_order": 1.11, "relaxed_force_constant_N_per_m": 323, "ligand's_intrinsic_charge_e": -0.12}, {"ligand": "NMe2", "count": 1, "distances_Å": {"B–N": 1.387}, "bond_order": 1.31, "relaxed_force_constant_N_per_m": 671, "ligand's_intrinsic_charge_e": 0.02}], "angles_degrees": {"Cl–B–Cl": [117], "Cl–B–N": [122]}, "centre's_charge_e": {"intrinsic": 0.22, "Bader": 2.11}, "dipole_moment_D": 3.11, "highest_filled_level_eV": -7.56, "orbital_gap_eV": 7.26, "zero_point_energy_kJ_per_mol": 237.5, "entropy_at_298_K_J_per_mol_K": 354, "strongest_harmonic_infrared_bands_[cm⁻¹,km/mol]": [[955, 250], [1162, 137], [1450, 81], [1567, 191], [3033, 110]], "atoms_Å": "B 0.000 0.000 0.000; Cl 0.663 0.367 -1.598; Cl -1.709 -0.450 0.061; C 0.285 -0.229 2.474; N 0.780 0.062 1.146; C 2.181 0.426 1.147; H -0.766 -0.499 2.442; H 0.407 0.644 3.122; H 0.849 -1.057 2.914; H 2.525 0.637 0.139; H 2.340 1.312 1.769; H 2.782 -0.389 1.562"}}], "notes_on_the_results": {"remarks": ["The dimer is bridged by 2 NMe2."]}, "run_times": ["search over shapes, conformers and spins, with the learned potential OrbMol-v2, 2 runs (12 to 24 atoms): 54 to 457 s each on 4 vCPUs (AMD EPYC).", "PBE0-D3(BJ) relaxations and vibrations, in the DFT code (24 atoms): 332 s on 16 vCPUs (AMD EPYC).", "single points in four functionals, with PBE0's charges and bond orders, in the DFT code (24 atoms): 140 s on 16 vCPUs (AMD EPYC).", "PBE0-D3(BJ) relaxations and vibrations, in the DFT code (12 atoms): 135 s on 4 vCPUs (AMD EPYC).", "single points in four functionals, with PBE0's charges and bond orders, in the DFT code (12 atoms): 85 s on 4 vCPUs (AMD EPYC).", "CCSD(T) in a triple-zeta basis, and MP2 in a quadruple-zeta one, in the DFT code (24 atoms): 35 s on one H200.", "CCSD(T) in a triple-zeta basis, and MP2 in a quadruple-zeta one, in the DFT code (12 atoms): 54 s on 16 vCPUs (AMD EPYC)."]}